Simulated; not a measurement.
{"formula": "CsCd2Zn2As3", "space_group": "P4mm", "property": "electric field gradients and quadrupole couplings", "method": {"name": "r²SCAN+rVV10", "program": "dft", "known_error": "In our tests on 74 crystals, 83 quadrupole couplings of various elements lay typically 10% from the measured ones, and within 25% four times in five, though small ones can be far off."}, "notes": ["The gradients are for atoms at rest. Vzz is the tensor's principal value of largest size. A coupling is the size of eQVzz/h, for the isotope's tabulated quadrupole moment Q (Stone, IAEA, INDC(NDS)-0833, 2021). A site's number counts its element's sites in the structure's order."], "caution": "The crystal's structure or ground state is in some doubt; see the notes after the results.", "values": {"sites": {"Cs": {"Vzz_1e21_V_per_m2": -1.81, "asymmetry": 0.0, "isotope": "133Cs", "quadrupole_coupling_size_MHz": 0.15, "highest_NQR_line_MHz": 0.032}, "Cd": {"Vzz_1e21_V_per_m2": -9.44, "asymmetry": 0.73}, "Zn": {"Vzz_1e21_V_per_m2": -4.7, "asymmetry": 0.32, "isotope": "67Zn", "quadrupole_coupling_size_MHz": 13.9, "highest_NQR_line_MHz": 4.08}, "As1": {"Vzz_1e21_V_per_m2": 1.29, "asymmetry": 0.0, "Vzz_axis": "along c", "isotope": "75As", "quadrupole_coupling_size_MHz": 9.71, "highest_NQR_line_MHz": 4.85}, "As2": {"Vzz_1e21_V_per_m2": 4.06, "asymmetry": 0.0, "Vzz_axis": "along c", "isotope": "75As", "quadrupole_coupling_size_MHz": 30.5, "highest_NQR_line_MHz": 15.3}, "As3": {"Vzz_1e21_V_per_m2": -5.83, "asymmetry": 0.0, "Vzz_axis": "along c", "isotope": "75As", "quadrupole_coupling_size_MHz": 43.8, "highest_NQR_line_MHz": 21.9}}}, "structure": {"cell": {"a": 4.334, "c": 10.647}, "sites": [["Cs", "1a", 0, 0, 0], ["Cd", "2c", 0.5, 0, 0.3514], ["Zn", "2c", 0.5, 0, 0.6688], ["As", "1a", 0, 0, 0.5263], ["As", "1b", 0.5, 0.5, 0.2044], ["As", "1b", 0.5, 0.5, 0.7899]], "relaxed_in": "r²SCAN+rVV10", "starting_structure": "a calculated one from the Open Quantum Materials Database"}, "ground_state": {"method": "r²SCAN+rVV10", "program": "dft", "energy_above_hull_meV_per_atom": 21, "magnetic_order": "none"}, "notes_on_the_results": {"notes": ["By Löwdin's projections, As1's p orbital along the axis of Vzz holds 1.58 electrons, and the two across it 1.59 each on average; As2's p orbital along the axis of Vzz holds 1.42 electrons, and the two across it 1.46 each on average; As3's p orbital along the axis of Vzz holds 1.52 electrons, and the two across it 1.44 each on average. These counts move charge from anions to cations, so they compare only between sites with like neighbours, and to about 0.03 electron. In our tests an imbalance of under 0.2 electron followed the gradient poorly.", "The remaining notes are on the crystal's structure and ground state.", "In r²SCAN+rVV10, a gap as narrow as this crystal's is often half the real one, or less."]}, "run_times": {"this_property": ["r²SCAN+rVV10 single point with electric field gradients (8 atoms, 196 k-points): 28 s on 4 vCPUs (Intel Xeon).", "r²SCAN+rVV10 single point (8 atoms, 196 k-points): 31 s on 4 vCPUs (Intel Xeon).", "Together these used 3.9 vCPU-minutes."]}}